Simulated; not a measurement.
{"formula": "Cd2GeSiAs4", "space_group": "I-4", "property": "point defect", "of": {"defect": "P on Si's site"}, "method": {"name": "HSE06 supercell at one k-point, with the atoms held where r²SCAN+rVV10 left them after a search in PBEsol, and corrected for its size", "program": "VASP 6.6.1, with our DFT code for the band gap and the permittivities, and pydefect 0.10.1 for the correction", "known_error": "Twenty donors' levels were 0.13 eV from measured ones on average, but the eight deeper than 0.1 eV were 0.3 off and the worst 1.2."}, "notes": ["Charges from +1 to −1 were calculated, in a supercell of 48 atoms whose images lie 10.9 Å apart. There, at one mean-value k-point, away from Γ, VASP relaxed eleven defect structures with PBEsol, and then, with r²SCAN+rVV10, the best at each charge that the defect held. A relaxation stops, often at its first step in the second functional, once it is predicted to gain under 4 meV more in the first or 8 meV in the second, and that gain is counted. One that runs out of steps may have up to 50 meV left. The size correction (after Kumagai and Oba) uses a static permittivity of 14.9 to 15.0 by axis.", "Only the nearest neighbours are listed, so longer bonds may be left out.", "A shallow level's depth isn't the hybrid's own, since the model takes its mass and permittivity from the study in r²SCAN."], "caution": "The crystal's structure or ground state is in some doubt; see the notes after the results.", "structure": {"cell": {"a": 5.927, "c": 11.061}, "sites": [["Cd", "2a", 0, 0, 0], ["Cd", "2c", 0, 0.5, 0.25], ["Ge", "2b", 0, 0, 0.5], ["Si", "2d", 0, 0.5, 0.75], ["As", "8g", 0.2158, 0.2557, 0.6278]], "relaxed_in": "r²SCAN+rVV10", "starting_structure": "a calculated one from the Open Quantum Materials Database"}, "values": {"host_band_gap_eV": 1.01, "stable_charges": [1, 0], "transition_levels": [{"charges": "+1/0", "above_valence_band_eV": 1.01, "below_conduction_band_eV": 0.0, "kind": "shallow donor"}]}, "ground_state": {"method": "r²SCAN+rVV10", "program": "our DFT code", "energy_above_hull_meV_per_atom": 0, "magnetic_order": "none"}, "notes_on_the_results": {"notes": ["VASP then ran HSE06 on three of the defect's structures and on the perfect cell, with the atoms held. Those are the states that were stable in r²SCAN or might become so, and the hybrid hasn't tested any other charge. The valence-band top is the perfect cell's highest level, moved by r²SCAN's step from its k-point to the true top, and the gap of 1.0 eV is HSE06's by our DFT code.", "As the Fermi level rises through the gap, the defect's charge goes from +1 to 0. (+1/0) is shallow: no deeper state of its electron was found, and a hydrogen-like model with a calculated band mass of 0.078 free-electron masses binds it by under 0.01 eV. No negative state was found to be stable in the gap (though the crossing (+1/−1) lies only 0.22 eV inside the conduction band).", "Counting from the valence-band top, the study from r²SCAN+rVV10's energies, in the same gap, has (+1/0) shallow, under 0.01 eV from the conduction-band bottom by a hydrogen-like model.", "At a charge of +1, it has 4 As at 2.34 Å, where Si had 4 As at 2.36 Å.", "The remaining notes are on the crystal's structure and ground state.", "At its size, the gap in r²SCAN+rVV10 is typically 20 to 40% too narrow, by our tests, and can be under half the real one."]}, "run_times": {"this_property": ["Our DFT code, r²SCAN single point, 2 runs (8 atoms): 8 s (4×4×4 k-mesh) and 16 s (200 k-points) on 4 vCPUs (AMD EPYC).", "Our DFT code, r²SCAN single point with band energies, 3 runs (8 atoms): from 13 s (128 k-points, bands at 3 k-points) to 30 s (128 k-points, bands at 97 k-points) on 4 vCPUs (AMD EPYC), summing to 56 s.", "Our DFT code, HSE06 single point with band energies (8 atoms, 75 k-points, bands at 2 k-points): 71 s on 16 vCPUs (AMD EPYC).", "Our DFT code, r²SCAN DFPT Γ-point phonons, permittivity and Born charges with their ground state (8 atoms, 200 k-points, further k-points of its own for the field's response): 2.4 min on 16 vCPUs (AMD EPYC).", "pydefect, finite-size charge corrections, 16 runs: 2 to 3 s each on 4 vCPUs (AMD EPYC), summing to 42 s.", "Its runs, timed or not, include those on the perfect crystal, and the semilocal search for the defect's structures."]}}